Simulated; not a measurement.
{"material": "amorphous Mg₀.₉Ba₀.₁O₁ on monolayer MoS₂", "family": "amorphous insulators on monolayer channels", "design": {"channel": "MoS2", "host": "Mg", "guest": "Ba", "share": 0.1, "nitrogen": 0}, "what": "band alignment of amorphous Mg₀.₉Ba₀.₁O₁ and monolayer MoS₂, as the mean of 16 stacks", "method": "A stack is periodic, with one perfect trigonal prismatic sheet of 12 formula units between the two faces of a film of the insulator. The film was melted and quenched alone by the learned potential PET-MAD, with every mass set to 25 u, and four hydrogens on each face, which extra anions balance (two H₂O in an oxide). Restraints kept it within 21 Å, the anions apart, and each hydrogen on an anion near its face. That potential, with D3's dispersion, laid the sheet on the film and set the stack's height. Then r²SCAN+rVV10 relaxed its atoms for up to about eight steps at Γ, and r²SCAN at one other k-point lined up the sheet and the film's middle by the potentials at their atoms. The insulator's edges are medians over 6 cells of the glass alone, which PET-MAD quenched and r²SCAN relaxed. They are from PBE0 with 1/ε∞ of exact exchange, in one snapshot of PET-MAD's zero-point and 300 K vibrations. The sheet is cut from the 2H crystal, as r²SCAN+rVV10 relaxes that. Its edges are the free sheet's in HSE06, each moved as spin–orbit coupling moves r²SCAN's. The code is our DFT code, but for the crystal, the spin–orbit shifts and the glass's ε∞, which are VASP's. The optical permittivity is from r²SCAN in VASP.", "check_against_measurements": {"summary": "This method failed its check, against 20 barriers for holes by photoemission on MoS₂ and WS₂ of one or more layers. A change of insulator was 1.31 eV off (root mean square), where 0.5 was allowed and predicting no change gives 1.28. The values were 1.0 eV off, and the worst, one each of TiO₂ and ZnO, 2.5 eV. Three changes of channel on silica were 0.95 eV off, against 0.57. Six conduction edges by internal photoemission were from 0.4 eV too low to 1.4 eV too high. These figures are from before hydrogen was tethered to the anions in the melt. The channel's gap, which the barrier for electrons subtracts, is unchecked, as are the density, the permittivity and the bonds.", "properties": {}}, "caveats": ["The barriers rest on the dipoles of the film's faces, which the potential and the assumed amount of hydrogen set, and the standard errors leave that out. The potential feels no long-range field, and nothing keeps a film unpolarised. So a stack's barriers are for the film's middle, between faces whose own can differ by 2 eV. An insulator that is grown on a sheet may meet it quite differently, and its screening of the sheet's gap isn't included.", "A stack has a gap if r²SCAN gives it over 0.3 eV at its one k-point. The others are averaged in, and the mean is unsound if they are the majority.", "By our own rule, a cell is partly crystallised if its cations' strongest Bragg peak is over half a perfect crystal's. Glassy ones have 0.15 to 0.4 of it, and some lie between.", "The hybrid's gaps of these glasses can miss those of real films by about 2 eV either way. Silica's is 9.9 eV against a measured 8.9 (Afanas'ev and Stesmans, 2000).", "The quick quench leaves defects in some films, such as molecules of water, or silicon with under four anions."], "percent_of_stacks_with_a_gap": 68.75, "channel_gap_ev": 2.088, "values": {"electron_barrier_ev": 3.234, "hole_barrier_ev": 0.196, "insulator_gap_ev": 5.518, "density_g_cm3": 3.277, "optical_permittivity": 2.988}, "standard_errors_of_sampling": {"electron_barrier_ev": 0.092, "hole_barrier_ev": 0.089, "insulator_gap_ev": 0.034, "density_g_cm3": 0.031, "optical_permittivity": 0.021}, "standard_deviation_between_stacks_ev": 0.327, "with_the_glass_edges_from": {"r2scan": {"electron_barrier_ev": 2.585, "hole_barrier_ev": -1.416}, "hse06": {"electron_barrier_ev": 2.721, "hole_barrier_ev": -0.618}, "dielectric_dependent_pbe0_at_rest": {"electron_barrier_ev": 3.282, "hole_barrier_ev": 0.345}}, "partly_crystallised_but_counted_with_the_rest": {"stacks": "0 of 16", "cells_of_the_glass": "0 of 6"}, "estimate_for_four_sheets": {"how": "No such stack was calculated. Four free sheets' edges are placed by the potentials at their outermost sheet's atoms, in the monolayer's line-up. They are from a 6×6 k-mesh, which can widen the gap by about 0.1 eV.", "electron_barrier_ev": 3.242, "hole_barrier_ev": 0.736, "channel_gap_ev": 1.541}, "definitions": "The barrier for holes is the channel's valence edge less the insulator's, and that for electrons is the insulator's conduction edge less the channel's. By our own rule, the glass's valence edge passes over one filled level for every 20 anions, which in oxides usually puts it 0.2 to 0.7 eV under the highest, and with nitrogen can put it further. Its conduction edge passes over up to as many empty levels that are spread over fewer than ten atoms.", "run_times": ["r²SCAN and HSE06 on the channel in our DFT code, 2 runs (3 to 12 atoms): 8 to 30 s each on 16 vCPUs (AMD EPYC, Intel Xeon).", "melt, quench and vibrations of the glass with PET-MAD, 6 runs (126 atoms): 1,960 to 3,613 s each on 4 vCPUs (AMD EPYC).", "r²SCAN relaxation of the glass in our DFT code, 6 runs (126 atoms): 153 to 312 s each on 16 vCPUs (AMD EPYC, Intel Xeon).", "levels of the glass in our DFT code, once with HSE06 and twice with dielectric-dependent PBE0, 6 runs (126 atoms): 444 to 692 s each on 16 vCPUs (AMD EPYC).", "melt and quench of the film with PET-MAD, 16 runs (152 atoms): 1,281 to 3,345 s each on 4 vCPUs (AMD EPYC, Intel Xeon).", "relaxation of the sheet on the film with PET-MAD and D3, 16 runs (188 atoms): 494 to 800 s each on 4 vCPUs (AMD EPYC).", "r²SCAN+rVV10 relaxation of the stack in our DFT code, 16 runs (188 atoms): 93 to 398 s each on 16 vCPUs (AMD EPYC, Intel Xeon)."]}